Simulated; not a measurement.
{"formula": "BaAg2RuBr8", "space_group": "P-1", "property": "orbital make-up of the electronic states", "method": {"name": "r²SCAN+rVV10, with Löwdin's projections of the states", "program": "our DFT code", "known_error": "In our tests on 61 crystals, our DFT code and VASP agreed within 0.05 eV on a centre and 1 point on a share nine times in ten, but another choice of orbitals often changes a share by 10 to 60% of itself, and typically moves a centre by 0.1 eV, or by 0.3 for an early metal's d and 0.7 for a metal's p."}, "notes": ["Our DFT code projects the states on free atoms' orbitals, made orthogonal by Löwdin's method, and our own script averages over energy, so counts and shares are approximate.", "A shell's centre is the mean energy of the middle 80% of its filled states, over all its element's atoms, and its marks are the means around their 10% and 90% points. Its count includes its share of the bonds, so a formally empty shell has one too.", "Energies are from the valence-band top, and states are counted down to −12 eV, or −17 for Ba 5p and Br 4p. A shell may have gaps between its marks, so its centre is a mean and needn't be a level. Weight in a distant band can pull a mark far out, and the centre too.", "The shares of the highest filled and the lowest empty state are means over any states that are degenerate with them. Those within 0.3 eV can differ, since a flatter band nearby can outweigh that state.", "The rest of the states lies in shells that aren't named, such as most elements' outer s, or in no orbital, as between the atoms. Most metals' empty p shells aren't projected on, so their neighbours' counts and shares take in part of that weight.", "The empty d shell of Ba is projected on for the shares, and not for the counts.", "The d shell of Ba is wide enough to take in part of the neighbours' states, so its weight in the filled states can be too high.", "These states are calculated without spin–orbit coupling, which would split Ba 5p and Br 4p.", "The remaining notes are on the crystal's structure and ground state.", "Without a U, the gap in r²SCAN+rVV10 of a compound with moments on an open d shell can be several times too narrow.", "r²SCAN+rVV10 can choose the wrong magnetic order, or give one to a crystal that really has none."], "caution": "The crystal's structure or ground state is in some doubt; see the notes after the results.", "structure": {"cell": {"a": 6.189, "b": 6.655, "c": 8.868, "alpha": 90.14, "beta": 90.72, "gamma": 110.45}, "sites": [["Ag", "2i", 0.0106, 0.5099, 0.234], ["Ba", "1a", 0, 0, 0], ["Ru", "1b", 0, 0, 0.5], ["Br", "2i", 0.2264, 0.7637, 0.4972], ["Br", "2i", 0.2588, 0.2351, 0.306], ["Br", "2i", 0.2637, 0.2313, 0.6994], ["Br", "2i", 0.3031, 0.6928, 0.9937]], "relaxed_in": "r²SCAN+rVV10", "starting_structure": "a calculated one from the Alexandria database"}, "values": {"filled_shells": {"Ag 4d": {"electrons_per_atom": 9.9, "centre_eV": -2.42, "lower_mark_eV": -3.5, "upper_mark_eV": -0.8}, "Ba 5p": {"electrons_per_atom": 6.0, "centre_eV": -12.2, "lower_mark_eV": -12.6, "upper_mark_eV": -12.1}, "Ru 4d": {"electrons_per_atom": 6.6, "centre_eV": -2.95, "lower_mark_eV": -4.7, "upper_mark_eV": -0.4}, "Br 4p": {"electrons_per_atom": 5.4, "centre_eV": -2.47, "lower_mark_eV": -4.4, "upper_mark_eV": -0.7}}, "shares_within_0.3_eV_of_the_valence_band_top_percent": {"Br 4p": 60, "Ag 4d": 21, "Ru 4d": 18, "the rest": 1}, "shares_within_0.3_eV_of_the_conduction_band_bottom_percent": {"Ru 4d": 61, "Br 4p": 33, "Ag 4d": 4, "the rest": 3}, "shares_of_the_highest_filled_state_percent": {"Br 4p": 71, "Ag 4d": 27, "Ru 4d": 1, "the rest": 1}, "shares_of_the_lowest_empty_state_percent": {"Ru 4d": 63, "Br 4p": 30, "Ag 4d": 4, "the rest": 3}}, "ground_state": {"method": "r²SCAN+rVV10", "program": "our DFT code", "energy_above_hull_meV_per_atom": 43, "magnetic_order": "antiferromagnetic"}, "notes_on_the_results": {"notes": ["The highest energy at which Ba 5p holds most of the states is −12.09 eV, and the next band begins 7.05 eV above that.", "The remaining notes are on the crystal's structure and ground state.", "The ground state leaves out spin–orbit coupling, which is strong on Ru, and can change or remove the moments, and with them the order and any gap."]}, "run_times": {"this_property": ["Our DFT code, r²SCAN+rVV10 single point with density of states, 2 runs (24 atoms, 48 k-points, 336-point k-mesh for the density of states, spin-polarised): 13 to 18 min each on 16 vCPUs (Intel Xeon).", "Of these, the runs added for the analysis of the shells (methods run: r²SCAN+rVV10) used 3.6 vCPU-hours.", "Of these, the runs added for the analysis of the band edges (methods run: r²SCAN+rVV10) used 4.9 vCPU-hours.", "A calculation may also rest on runs that weren't added for it."]}}